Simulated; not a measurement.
{"formula": "Sr3FeSb2O9", "space_group": "C2/m", "property": "band gap", "method": {"name": "HSE06, without phonons or spin–orbit coupling", "program": "dft", "known_error": "In our tests on 44 magnetic insulators of 3d metals, HSE06 missed the measured gap, mostly an edge of absorption, by 0.7 eV on average, and was usually too wide."}, "notes": ["Whether the gap is direct is judged in the zone of the magnetic cell, which is twice as large as the crystal's primitive cell and folds its bands.", "HSE06 can hold up moments and open a false gap in a compound that is really a metal, as many with one d electron or a mixed valence are.", "HSE06 with spin–orbit coupling isn't set up here for magnets.", "Spin–orbit coupling, which is left out, may change this gap.", "The remaining notes are on the crystal's structure and ground state.", "r²SCAN+U can choose the wrong magnetic order, or give one to a crystal that really has none.", "With a U, an order of the d orbitals can distort a crystal far more than it really does."], "caution": "The crystal's structure or ground state is in some doubt; see the notes after the results.", "values": {"band_gap_eV": 0.18, "gap_type": "indirect", "least_direct_gap_eV": 0.39, "band_gap_with_spin_orbit_eV": null, "sizes_of_the_largest_moments_within_atomic_spheres_μB": {"Fe": 3.38}}, "structure": {"cell": {"a": 9.776, "b": 5.694, "c": 7.01, "beta": 91.44}, "sites": [["Sr", "2a", 0, 0, 0], ["Sr", "4i", 0.3337, 0, 0.3485], ["Fe", "2c", 0, 0, 0.5], ["Sb", "4i", 0.3291, 0, 0.8293], ["O", "2b", 0, 0.5, 0], ["O", "4e", 0.25, 0.25, 0], ["O", "4i", 0.1563, 0, 0.6892], ["O", "8j", 0.0967, 0.2563, 0.3281]], "relaxed_in": "r²SCAN+U (U = 2.5 eV on Fe)", "starting_structure": "a calculated one from the Alexandria database"}, "ground_state": {"method": "r²SCAN+U", "program": "dft", "energy_above_hull_meV_per_atom": 57, "band_gap_eV": 0.0, "band_gap_with_spin_orbit_eV": 0.0, "magnetic_order": "antiferromagnetic"}, "notes_on_the_results": {"notes": ["The remaining notes are on the crystal's structure and ground state.", "The crystal's relaxation began in space group P-3m1 with 15 atoms in the primitive cell, and didn't keep that symmetry.", "The ground state's Fermi level lies about 0.4 eV above a gap of about 1.0 eV, with 2 electrons between them for every 30 atoms.", "The crystal comes out as a metal with its U, which suits insulators: a U favours moments, and an order of charges or orbitals that would open a gap can be missed."]}, "run_times": {"this_property": ["HSE06 single point with band energies, 3 runs (30 atoms, 45 k-points, bands at 5 k-points, spin-polarised): 67 to 88 s each on 32 vCPUs (AMD EPYC), summing to 3.9 min.", "PBEsol+U single point, 2 runs (30 atoms, 9 k-points, spin-polarised): 10 to 15 s each on 4 vCPUs (AMD EPYC).", "PBEsol+U search for the lowest filling of the orbitals (30 atoms, 9 k-points, spin-polarised, light settings): 87 s on 4 vCPUs (AMD EPYC).", "Together these used 2.2 vCPU-hours."]}}